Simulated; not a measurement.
{"formula": "SrMn5Cl12", "space_group": "C2/m", "property": "magnetic ground state among collinear orders", "method": {"name": "r²SCAN+U+rVV10 (U = 1.7 eV on Mn)", "program": "dft", "known_error": "On oxides and halides with a U in our tests, it told rightly whether a magnet has a net moment or is an antiferromagnet in 158 of 184, missed measured ordered moments by 0.3 μB on average, and gave an order to 10 of 11 that really have none. Its competing phases and elements may have used any of our builds. Put on one zero, their energies agreed within 0.13 meV per atom in nine of ten, but about one magnetic run in fifty ended in another state."}, "notes": ["The moments are spins alone, and a site's is that within a sphere whose radius is about 0.4 of its atom's shortest bond.", "A label such as Mn1 counts that element's sites, in the structure's order.", "In our tests on five chlorides and bromides, the gap in r²SCAN with a U was up to 1.5 eV too narrow."], "caution": "Some of these results are doubtful; see the notes after them.", "values": {"magnetic_order": "ferrimagnetic", "kind_of_order_is_decided_in_this_method": false, "net_moment_μB_per_formula_unit": 5.0, "magnetisation_T": 0.13, "site_moments_μB": {"Mn1": 4.52, "Mn2": -4.49, "Mn3": 4.52, "Cl1": 0.07, "Cl2": -0.05, "Cl3": 0.07, "Cl4": -0.05}, "list_of_orders": [{"order": "the ground state's order (spins opposed in none of the Mn3–Mn3 pairs at 3.79 Å, none of the Mn2–Mn2 pairs at 3.79 Å and all of the Mn1–Mn2 pairs at 6.19 Å)", "energy_meV_per_magnetic_atom": -0.4}, {"order": "spins opposed in none of the Mn3–Mn3 pairs at 3.79 Å, none of the Mn2–Mn2 pairs at 3.79 Å and half of the Mn1–Mn2 pairs at 6.19 Å", "energy_meV_per_magnetic_atom": -0.2}, {"order": "parallel spins", "energy_meV_per_magnetic_atom": 0}, {"order": "spins opposed in all of the Mn3–Mn3 pairs at 3.79 Å, none of the Mn2–Mn2 pairs at 3.79 Å and all of the Mn1–Mn2 pairs at 6.19 Å", "energy_meV_per_magnetic_atom": 2.3}]}, "structure": {"cell": {"a": 6.573, "b": 11.384, "c": 11.789, "beta": 100.71}, "sites": [["Sr", "2a", 0, 0, 0], ["Mn", "2d", 0, 0.5, 0.5], ["Mn", "4g", 0, 0.3333, 0], ["Mn", "4h", 0, 0.1666, 0.5], ["Cl", "4i", 0.1263, 0, 0.3821], ["Cl", "4i", 0.3285, 0, 0.8739], ["Cl", "8j", 0.1289, 0.3339, 0.3849], ["Cl", "8j", 0.2274, 0.1853, 0.1262]], "relaxed_in": "r²SCAN+U+rVV10 (U = 1.7 eV on Mn)", "starting_structure": "a calculated one from the Alexandria database"}, "ground_state": {"method": "r²SCAN+U+rVV10", "program": "dft", "energy_above_hull_meV_per_atom": 36}, "notes_on_the_results": {"notes": ["By their coarse meshes of k-points, the list's energies can be several meV off.", "The magnetic order is undecided, since the lowest states are too close to rank with confidence. One of them has opposed spins and no net moment, and the values are for another. Spins are parallel out to 3.79 Å, and opposed in all of the Mn1–Mn2 pairs at 6.19 Å and in all of the Mn2–Mn3 pairs at 6.19 Å.", "This is the lowest state found from 36 collinear starts. The list's distances and energies, per Mn, are from rougher runs with fewer k-points, on the structure relaxed from parallel spins. With the full k-points, and relaxed only where that promised a gain, this state lies 0.4 meV per Mn below parallel spins. Relaxing this order promised next to no gain, so its structure is the one to which the parallel start relaxed. In the rougher runs, an opposed order at +2.5 meV per Mn has a gap in r²SCAN+U+rVV10 that is 0.31 eV wider than parallel spins'. The list leaves out further states, from +1.5 up."]}}